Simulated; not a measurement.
{"formula": "Y4Pt3Zn", "space_group": "Imm2", "property": "orbital make-up of the electronic states", "method": {"name": "r²SCAN, with Löwdin's projections of the states", "program": "our DFT code", "known_error": "In our tests on 61 crystals, our DFT code and VASP agreed within 0.05 eV on a centre and 1 point on a share nine times in ten, but another choice of orbitals often changes a share by 10 to 60% of itself, and typically moves a centre by 0.1 eV, or by 0.3 for an early metal's d and 0.7 for a metal's p."}, "notes": ["Our DFT code projects the states on free atoms' orbitals, made orthogonal by Löwdin's method, and our own script averages over energy, so counts and shares are approximate.", "A shell's centre is the mean energy of the middle 80% of its filled states, over all its element's atoms, and its marks are the means around their 10% and 90% points. Its count includes its share of the bonds, so a formally empty shell has one too.", "In our tests against measurement (in arXiv:1505.05245 and arXiv:2007.11150), r²SCAN put the d states of Zn and Cd 1.6 to 3.2 eV too high.", "Energies are from the Fermi level, and states are counted down to −12 eV, or −17 for Y 4d and Zn 3d. A shell may have gaps between its marks, so its centre is a mean and needn't be a level. Weight in a distant band can pull a mark far out, and the centre too.", "Densities of states are of both spins, and are converged to about 5%, except beside narrow peaks and in dips. Those at the Fermi level are averaged over about 0.1 eV, so beside a steep edge they take in its tail.", "The rest of the states lies in shells that aren't named, such as most elements' outer s, or in no orbital, as between the atoms. Most metals' empty p shells aren't projected on, so their neighbours' counts and shares take in part of that weight.", "The d shell of Y is wide enough to take in part of the neighbours' states, so its weight in the filled states and at the Fermi level can be too high.", "These states are calculated without spin–orbit coupling, which would split Pt 5d."], "structure": {"cell": {"a": 3.975, "b": 4.185, "c": 21.749}, "sites": [["Y", "2a", 0, 0, 0], ["Y", "2a", 0, 0, 0.3933], ["Y", "2b", 0, 0.5, 0.1361], ["Y", "2b", 0, 0.5, 0.7468], ["Pt", "2a", 0, 0, 0.5262], ["Pt", "2a", 0, 0, 0.8618], ["Pt", "2b", 0, 0.5, 0.6153], ["Zn", "2b", 0, 0.5, 0.2834]], "relaxed_in": "r²SCAN", "starting_structure": "a calculated one, made by putting other elements into a structure from the Materials Project or the Crystallography Open Database and relaxing it with the learned potential PET-OMat"}, "values": {"filled_shells": {"Y 4d": {"electrons_per_atom": 2.0, "centre_eV": -2.4, "lower_mark_eV": -4.9, "upper_mark_eV": -0.2}, "Pt 5d": {"electrons_per_atom": 9.1, "centre_eV": -3.51, "lower_mark_eV": -4.6, "upper_mark_eV": -2.4}, "Zn 3d": {"electrons_per_atom": 9.9, "centre_eV": -7.42, "lower_mark_eV": -7.5, "upper_mark_eV": -7.3}}, "states_at_the_fermi_level_per_eV_per_atom": 0.65, "mean_states_per_eV_per_atom_in_ranges_from_the_fermi_level": {"−1.5 to 0 eV": 0.46, "−0.3 to 0 eV": 0.62, "0 to 0.3 eV": 0.65, "0 to 1.5 eV": 0.79}, "shares_at_the_fermi_level_percent": {"Y 4d": 66, "Pt 5d": 7, "the rest": 26}, "states_at_the_fermi_level_per_eV_per_atom_of_its_element": {"Y 4d": 0.86, "Pt 5d": 0.12, "Zn 3d": 0.014}}, "ground_state": {"method": "r²SCAN", "program": "our DFT code", "energy_above_hull_meV_per_atom": 27, "magnetic_order": "none"}, "notes_on_the_results": {"notes": ["Within 1.5 eV of the Fermi level the density of states, per eV and atom and averaged over about 0.1 eV, is highest (1.16) at +0.55 eV. Within 1.5 eV of the Fermi level it is lowest (0.13) at the lower end of that range.", "The remaining notes are on the crystal's structure and ground state.", "Another structure of this formula, one from Alexandria in space group Pmm2, lies 27 meV per atom below the crystal."]}, "run_times": {"this_property": ["Our DFT code, r²SCAN single point with density of states (8 atoms, 9×9×9 k-mesh, 17×17×17 k-mesh for the density of states): 87 s on 16 vCPUs (AMD EPYC)."]}}